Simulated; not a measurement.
{"formula": "La3Pt4Ga4", "space_group": "Immm", "property": "relaxed structure and formation energy", "method": {"name": "r²SCAN", "program": "our DFT code", "known_error": "On alloys and other crystals with few anions or none in our tests, it missed measured formation enthalpies by 0.05 eV per atom and volumes by 1.5% on average. Its competing phases and elements may have used any of our builds. Put on one zero, their energies agreed within 0.13 meV per atom in nine of ten, but about one magnetic run in fifty ended in another state."}, "notes": ["A learned potential took the relaxation's first steps, and DFT finished it. No distortion of lower symmetry was looked for, except any that an order of spins or orbitals brings, so the crystal may be unstable against one.", "The values with spin–orbit coupling rest on a further run, with no atom moved. All the others leave it out. In our tests on six compounds, our DFT code and VASP differed by 0.01 eV per atom on average in the coupling's effect on the formation energy.", "The hull is built from a list of measured and predicted phases of these elements, in the same method. Most of those were relaxed by a learned potential and then loosely by DFT, which in a few left the potential's cell as it was.", "In our tests the cohesive energies of 22 transition metals missed by 0.4 eV per atom on average, and a compound carries its elements' errors in proportion.", "The states at the Fermi level are averaged over about 0.1 eV.", "A label such as La1 counts that element's sites, in the structure's order.", "The formation energy is relative to double hcp La, fcc Pt and α-Ga.", "Our list of phases has no other structure of this formula, so none was compared."], "structure": {"cell": {"a": 4.233, "b": 7.364, "c": 14.448}, "sites": [["La", "2a", 0, 0, 0], ["La", "4j", 0.5, 0, 0.3752], ["Pt", "4h", 0, 0.2082, 0.5], ["Pt", "4i", 0, 0, 0.2157], ["Ga", "8l", 0, 0.3065, 0.3251]], "relaxed_in": "r²SCAN", "before_relaxation": {"source": "a guess, made by putting other elements into another crystal's structure, and relaxing or resizing it with learned potentials", "space_group": "Immm", "cell": {"a": 4.27, "b": 7.261, "c": 14.498}, "sites": [["La", "2a", 0, 0, 0], ["La", "4j", 0.5, 0, 0.3737], ["Pt", "4h", 0, 0.2049, 0.5], ["Pt", "4i", 0, 0, 0.2144], ["Ga", "8l", 0, 0.307, 0.3255]]}}, "values": {"formation_energy_eV_per_atom": -1.119, "energy_above_hull_meV_per_atom": 0, "cohesive_energy_eV_per_atom": 5.29, "band_gap_eV": 0.0, "states_at_fermi_level_per_eV_per_atom": 0.47, "unenhanced_sommerfeld_coefficient_mJ_per_K2_per_mol_of_atoms": 1.1, "density_g_per_cm3": 10.89, "volume_Å3_per_atom": 20.47, "magnetic_order": "none", "formation_energy_with_spin_orbit_eV_per_atom": -1.1, "band_gap_with_spin_orbit_eV": 0.0, "states_at_fermi_level_with_spin_orbit_per_eV_per_atom": 0.47, "dimensions_of_bonding": 3, "is_polar": false, "nearest_neighbours_Å": {"Pt–Ga": 2.62, "La–Pt": 3.02}, "neighbours": {"La1": "6 Pt (4 at 3.02 and 2 at 3.12 Å) [octahedron]", "La2": "6 Pt (2 at 3.13 and 4 at 3.18 Å), 6 Ga (4 at 3.18 and 2 at 3.23 Å) and 1 La at 3.61 Å", "Pt1": "2 Ga at 2.63 Å (148° apart), 6 La (2 at 3.02 and 4 at 3.18 Å) and 1 Pt at 3.07 Å", "Pt2": "6 Ga (4 at 2.62 and 2 at 2.75 Å) and 3 La (1 at 3.12 and 2 at 3.13 Å)", "Ga": "4 Pt (2 at 2.62, 1 at 2.63 and 1 at 2.75 Å), 3 Ga (1 at 2.85 and 2 at 3.14 Å) and 3 La (2 at 3.18 and 1 at 3.23 Å)"}, "lowest_mixture_of_other_formulas": [{"formula": "LaPtGa", "space_group": "Pnma", "share_of_atoms": 0.545, "formation_energy_eV_per_atom": -1.123, "structure_is_from": "the Materials Project"}, {"formula": "LaPt2Ga2", "space_group": "P4/nmm", "share_of_atoms": 0.455, "formation_energy_eV_per_atom": -1.074, "structure_is_by_analogy": true}], "energy_above_that_mixture_meV_per_atom": -18}, "notes_on_the_results": {"notes": ["The relaxed crystal is itself among the listed phases, one built by analogy with a form of La₃Pt₄In₄.", "No lower state came from starting with parallel or opposed spins."]}, "run_times": {"relaxation_and_ground_state": ["The learned potential PET-MAD, first guess at the structure, which DFT may not use (11 atoms): 20 s on 4 vCPUs (AMD EPYC).", "Our DFT code, r²SCAN single point, 10 runs (11 atoms): from 10 s (160 k-points, light settings) to 32 s (135 k-points, spin-polarised, light settings) on 4 vCPUs (AMD EPYC), summing to 3.3 min.", "Our DFT code, r²SCAN single point, 3 runs (22 atoms, spin-polarised, light settings): from 17 s (80 k-points) to 28 s (120 k-points) on 16 vCPUs (AMD EPYC), summing to 72 s.", "Our DFT code, r²SCAN relaxation (11 atoms, 192 k-points, 6 steps): 16 s on 16 vCPUs (AMD EPYC).", "Our DFT code, r²SCAN single point with band energies (11 atoms, 192 k-points, bands at 171 k-points): 17 s on 16 vCPUs (AMD EPYC).", "Our DFT code, r²SCAN single point with density of states (11 atoms, 80 k-points, 640-point k-mesh for the density of states): 12 s on 16 vCPUs (AMD EPYC).", "Our DFT code, r²SCAN+SOC single point with density of states (11 atoms, 80 k-points, 640-point k-mesh for the density of states): 39 s on 16 vCPUs (AMD EPYC).", "Together these used 56 vCPU-minutes."]}}